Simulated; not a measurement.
{"formula": "Na3VO3S", "space_group": "R3c", "property": "vacancy", "of": {"defect": "V vacancy", "ends_as": "S on V's site beside a vacancy of S", "charge": 0}, "method": {"name": "r²SCAN supercell, relaxed in a fixed cell", "program": "dft", "known_error": "In 25 pure metals the vacancy's energy was 0.3 eV from the measured one on average and up to 1.1 eV off, and five vacancies other than O's in compounds with a gap were 0.2 to 1.1 eV too low; no alloy or metallic compound was checked, and of magnetic compounds only two oxides, whose O vacancies were 0.3 and 0.9 eV too high."}, "notes": ["It is in a supercell of 64 atoms that repeats every 10.6 Å.", "In the compound the chemical potential of V is at most its element's, and wherever it is lower, the vacancy costs less by as much.", "This functional tends to spread electrons that may really be localised, with a distortion and a deep level, and no starting structure was made to localise a single one.", "Only the neutral defect was calculated, though in a crystal with a gap a charged one may cost less.", "The remaining notes are on the crystal's structure and ground state.", "In a chromate or an alkali metal's vanadate, the gap in r²SCAN can be too wide, as four were by 15 to 23% in our tests."], "structure": {"cell": {"a": 8.51, "c": 12.164}, "sites": [["Na", "18b", -0.0003, 0.309, 0], ["V", "6a", 0, 0, 0.2176], ["O", "18b", 0.0002, 0.1888, 0.1742], ["S", "6a", 0, 0, 0.4009]], "relaxed_in": "r²SCAN", "starting_structure": "a calculated one from the Materials Project"}, "values": {"formation_energy_with_its_atom_put_in_its_element_eV": 6.41, "the_same_with_no_atom_moved_eV": 15.47, "element_as": "bcc V (space group Im-3m)", "change_of_net_moment_muB": null}, "ground_state": {"method": "r²SCAN", "program": "dft", "energy_above_hull_meV_per_atom": 0, "magnetic_order": "none"}, "notes_on_the_results": {"notes": ["Relaxing moves the nearest atoms: 3 O by 0.23 Å inwards. One S atom moves into the empty site and leaves its own, so the defect is an antisite beside a vacancy of S. The distances that shorten by 0.4 Å or more, to under 3.6 Å, are 3 O–S from 3.19 to 1.54 Å and 3 Na–S from 4.10 to 3.01 Å.", "It has no moment in this cell, where both spins share an odd number of electrons equally, though a lone vacancy would have at least one unpaired. A state with 1.0 μB lies 0.08 eV lower in this cell. It was set aside, since it lies higher once each has its estimated correction for band filling. That estimate is rough for such a vacancy, so its moment is unsure. The crystal's gap in r²SCAN is 3.39 eV, and the vacancy leaves 1.0 electrons in the conduction band or near it. Electrons or holes crowd the band of so small a cell, and an estimate of that, 0.16 eV, has been taken off the energy. Even so, the vacancy's energy can lie 0.5 eV from a lone one's.", "A learned potential (PET-OMat) gave DFT its first guess. It also pushed the atoms around this vacancy to look for other minima, and the lowest that it reached in that way led DFT to the form that counts. Such a search can miss a still lower one. From the undistorted crystal, DFT reached the same energy. Two further starting structures for DFT had a new bond between two of the vacancy's anions, or one anion moved into the empty site. Those gave no clearly lower form. Also relaxed: the same site from a starting structure with bonded anions, 4.64 eV higher (its largest move is O's 2.02 Å, its shortest new contact is O–O at 1.37 Å and its highest filled level lies about 1.7 eV above the valence band); the same site from a starting structure with an anion in the empty site, 5.32 eV higher (its largest move is O's 1.59 Å, its shortest new contact is O–O at 1.41 Å and its highest filled level lies about 1.3 eV above the valence band)."]}, "run_times": {"this_property": ["The learned potential PET-OMat, relaxations of a supercell with a vacancy (63 atoms, 1 defect position): 64 s on 16 vCPUs (Intel Xeon).", "r²SCAN relaxation in a fixed cell, 9 runs (2×2×2 k-mesh): from 17 s (63 atoms, 6 steps) to 2.0 min (63 atoms, 18 steps) on 16 vCPUs (Intel Xeon), summing to 8.5 min.", "r²SCAN single point, 9 runs (63 atoms): from 20 s (3×3×3 k-mesh) to 57 s (2×2×2 k-mesh, spin-polarised) on 16 vCPUs (Intel Xeon), summing to 5.6 min.", "r²SCAN single point, 3 runs: from 9 s (16 atoms, 32 k-points) to 65 s (63 atoms, 2×2×2 k-mesh) on 4 vCPUs (Intel Xeon), summing to 90 s.", "r²SCAN single point (63 atoms, 2×2×2 k-mesh, spin-polarised): 1.9 min on 4 vCPUs (Intel Xeon).", "Together these used 4.3 vCPU-hours.", "Its runs, timed or not, include those on the perfect crystal, but not any shared ones behind its element's energy."]}}